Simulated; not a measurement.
{"formula": "In2Sn2Bi", "space_group": "I4/mmm", "property": "plasma frequency and Fermi velocity", "method": {"name": "r²SCAN+rVV10", "program": "The DFT code and BoltzTraP2 26.3.1", "known_error": "In our tests on 28 metals, its plasma frequencies missed the measured ones by 13% in the median and were mostly too high, most of all in the magnets Fe and FeSn, at 1.7 and 2.6 times the measured."}, "notes": ["BoltzTraP2 interpolated the bands from 1003 irreducible k-points. The sums over the Fermi surface are at 300 K, without spin–orbit coupling. The plasma frequency is Drude's, unscreened. All electrons are taken to have one mean free path λ, which isn't calculated. Correlations that make electrons heavier are left out."], "structure": {"cell": {"a": 3.502, "c": 22.437}, "sites": [["In", "4e", 0, 0, 0.3947], ["Sn", "4e", 0, 0, 0.2032], ["Bi", "2a", 0, 0, 0]], "relaxed_in": "r²SCAN+rVV10", "starting_structure": "a calculated one from the Alexandria database"}, "values": {"plasma_frequency_eV": 8.08, "rms_fermi_velocity_1e5_m_per_s": 12.5, "resistivity_times_mean_free_path_1e-16_ohm_m2": 9.84, "lowest_plasma_frequency_eV": 6.84, "highest_plasma_frequency_eV": 8.63, "resistivity_times_mean_free_path_along_best_axis_1e-16_ohm_m2": 8.65, "resistivity_times_mean_free_path_along_worst_axis_1e-16_ohm_m2": 13.6}, "ground_state": {"method": "r²SCAN+rVV10", "program": "dft", "energy_above_hull_meV_per_atom": 117, "magnetic_order": "none"}, "notes_on_the_results": {"notes": ["The plasma frequency is 8.63 eV in the ab plane and 6.84 along c, with a root mean square of 8.08. On their own k-mesh, these sums have 0.44 states per eV and atom at the Fermi level.", "The resistivity times λ is 8.65 × 10⁻¹⁶ Ω m² in the ab plane and 13.6 along c, with a harmonic mean of 9.84."]}, "run_times": {"this_property": ["r²SCAN+rVV10 single point with band energies, 2 runs (5 atoms, 324 k-points): 12 s (bands at 72 k-points) and 16 s (bands at 157 k-points) on 4 vCPUs (AMD EPYC).", "r²SCAN+rVV10 single point with band energies, 5 runs (5 atoms, 324 k-points): from 8 s (bands at 320 k-points) to 16 s (bands at 1,003 k-points) on 16 vCPUs (AMD EPYC), summing to 49 s.", "BoltzTraP2, band interpolation and Boltzmann transport, 4 runs (5 atoms, 9 bands): from 11 s (72 irreducible k-points) to 21 s (1,003 irreducible k-points) on 4 vCPUs (AMD EPYC), summing to 56 s.", "Together these used 19 vCPU-minutes."]}}